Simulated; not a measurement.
{"title": "Na dissolved in β-W", "series": ["Guests in β-W, on the host's site", "Na in elemental metals, on the host's site"], "method": "Plane-wave PAW DFT in our DFT code, in a neutral periodic cell of the ideal crystal, of fixed size, at 0 K, with no zero-point energy or spin–orbit coupling. The learned potential PET-OMat-S 1.0 proposed starting structures, and gives none of the values. r²SCAN relaxed them with quicker settings: a 2×2×2 k-mesh, a smearing of 0.2 eV, coarser grids, larger cores for a host's late metals, and plane waves that fade out around 390 eV. r²SCAN's energies are single points at those structures, on a 5×5×5 mesh (interpolated from a coarser one) with that cutoff at 390 eV and a search for lower electronic and magnetic states, and are extrapolated from a smearing of 0.1 eV to none. PBEsol, RPBE and optB86b-vdW gave single points on the coarse mesh, with spin only where r²SCAN has moments and with those structures stretched to each one's own lattice, and take r²SCAN's correction for the mesh.", "definitions": "A solution energy is that of putting one guest atom in the crystal, and is positive where that costs energy. The guest comes from body-centred cubic Na. A removed host atom joins the host. A relaxation volume is by how much the defect would swell a free crystal, from the cell's pressure. The strain energy is roughly what that swelling would take off the solution energy, and hasn't been taken off. A route's highest saddle includes the making of any vacancy, and so is its activation energy in equilibrium, along its easiest direction. Routes and sites that aren't listed aren't compared, and may be lower.", "known_errors": "These solution energies haven't been checked against measurements. In metals, solutes' activation energies by vacancies were on average 6% off the measured ones, and their differences 74%. That misses our mark for the differences. In tests, a final mesh 1.6 times as dense moved 9 solution energies by 0.03 eV on average (0.9% of their size, and 0.06 eV at most). Cells of twice the size moved 15 solution energies by 0.05 eV on average (1.4% of their size, and 0.19 eV at most). VASP in our DFT code's place moved 9 solution energies by 0.01 eV on average (0.3% of their size, and 0.03 eV at most).", "host": {"name": "β-W", "structure": "A15 (the β phase)", "space_group": "Pm-3n (223)", "r²SCAN lattice constants, Å": [5.054, 5.054, 5.054], "r²SCAN bulk modulus, GPa": 314, "supercell": "128 sites, at least 14.29 Å from their images"}, "sites": {"on the W site": {"solution energy, eV": {"r²SCAN": 4.33, "PBEsol": 4.37, "RPBE": 4.32, "optB86b-vdW": 4.17}, "agreement": "r²SCAN, PBEsol, RPBE and optB86b-vdW put it from 4.17 to 4.37 eV, a spread of 5% of r²SCAN's value.", "in r²SCAN": {"guest's nearest atoms' distances, Å": {"W": [2.56, 2.56, 2.82, 2.83, 2.83, 2.83, 3.1, 3.1, 3.1, 3.1, 3.1, 3.1, 3.1, 3.1]}, "guest's Bader charge, e": 0.72, "guest's Bader volume, Å³": 6.2, "guest's moment, μB": 0.0, "relaxation volume, Å³": 0.8, "those distances in the perfect crystal, Å": {"W": [2.53, 2.53, 2.83, 2.83, 2.83, 2.83, 3.09, 3.09, 3.09, 3.09, 3.09, 3.09, 3.09, 3.09]}, "guest's distance from the site, Å": 0.0, "largest move of a host atom, Å": 0.03, "strain energy of the fixed cell, eV": 0.0, "atoms around the guest (x y z from it, Å)": "W 2.56 0.00 0.00; W -2.56 0.00 0.00; W -1.27 0.00 2.53; W -1.27 0.00 -2.53; W 1.27 -2.52 0.00; W 1.27 2.53 0.00; W -1.27 -2.53 1.27; W -1.27 -2.53 -1.27; W -1.27 2.53 1.27; W -1.27 2.53 -1.27; W 1.27 -1.27 2.53; W 1.27 1.27 2.53; W 1.27 -1.27 -2.53; W 1.27 1.27 -2.53", "each Wyckoff site's energy over the lowest, with the quicker settings, eV": [["2a", 0.44], ["6c", 0.0]]}}}, "compared": {"each route's highest saddle over the guest on its lowest site, eV": {"by vacancies": {"r²SCAN": 6.18, "PBEsol": 6.0, "RPBE": 5.68, "optB86b-vdW": 5.83}}}, "run_times": ["r²SCAN relaxation of the perfect supercell, in our DFT code (128 atoms): 149 s on 16 vCPUs (AMD EPYC).", "r²SCAN single points at the full cutoff, on the fine mesh with a search for lower electronic states, and on the coarse mesh, in our DFT code (128 atoms): 1,585 s on 16 vCPUs (AMD EPYC).", "single points in PBEsol, RPBE, optB86b-vdW, in our DFT code (128 atoms): 244 s on 8 vCPUs (AMD EPYC).", "relaxations of a reference crystal or molecule in each functional, in our DFT code, 6 runs (1 to 8 atoms): 4 to 27 s each on 8 vCPUs (AMD EPYC, Intel Xeon).", "a search for single sites' forms with the learned potential PET-OMat-S 1.0, which only proposes structures (128 atoms): 84 s on 4 vCPUs (AMD EPYC).", "r²SCAN relaxations of one site, in our DFT code (128 atoms): 486 s on 8 vCPUs (AMD EPYC 9755).", "r²SCAN single points at the full cutoff, on the fine mesh with a search for lower electronic states, and on the coarse mesh, in our DFT code (128 atoms): 42 s on one H100.", "single points in PBEsol, RPBE, optB86b-vdW, in our DFT code (128 atoms): 16 s on one H100."]}